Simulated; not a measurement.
{"formula": "AgBiO2", "space_group": "P2_1/m", "property": "orbital make-up of the electronic states", "method": {"name": "r²SCAN+rVV10, with Löwdin's projections of the states", "program": "our DFT code", "known_error": "In our tests on 61 crystals, our DFT code and VASP agreed within 0.05 eV on a centre and 1 point on a share nine times in ten, but another choice of orbitals often changes a share by 10 to 60% of itself, and typically moves a centre by 0.1 eV, or by 0.3 for an early metal's d and 0.7 for a metal's p."}, "notes": ["Our DFT code projects the states on free atoms' orbitals, made orthogonal by Löwdin's method, and our own script averages over energy, so counts and shares are approximate.", "A shell's centre is the mean energy of the middle 80% of its filled states, over all its element's atoms, and its marks are the means around their 10% and 90% points. Its count includes its share of the bonds, so a formally empty shell has one too.", "What a shell has below the lowest energy that is counted, as in the 2s bands of N, O and F, is left out, so its count can be short.", "Energies are from the valence-band top, and states are counted down to −12 eV, or −17 for Bi 6s. A shell may have gaps between its marks, so its centre is a mean and needn't be a level. Weight in a distant band can pull a mark far out, and the centre too.", "The shares of the highest filled and the lowest empty state are means over any states that are degenerate with them. Those within 0.3 eV can differ, since a flatter band nearby can outweigh that state.", "The rest of the states lies in shells that aren't named, such as most elements' outer s, or in no orbital, as between the atoms. Most metals' empty p shells aren't projected on, so their neighbours' counts and shares take in part of that weight.", "These states are calculated without spin–orbit coupling, which would split Bi 6p.", "The remaining notes are on the crystal's structure and ground state.", "r²SCAN+rVV10 puts Cu's and Ag's filled d levels too high, so such a compound's gap is typically 0.8 to 1.5 eV too narrow, and can close."], "caution": "The crystal's structure or ground state is in some doubt; see the notes after the results.", "structure": {"cell": {"a": 6.559, "b": 3.518, "c": 6.711, "beta": 116.16}, "sites": [["Ag", "2e", 0.0282, 0.25, 0.1793], ["Bi", "2e", 0.4337, 0.25, 0.7368], ["O", "2e", 0.3775, 0.25, 0.3051], ["O", "2e", 0.6827, 0.25, 0.0783]], "relaxed_in": "r²SCAN+rVV10", "starting_structure": "a calculated one from the Materials Project"}, "values": {"filled_shells": {"Ag 4d": {"electrons_per_atom": 9.7, "centre_eV": -3.16, "lower_mark_eV": -4.7, "upper_mark_eV": -1.4}, "Bi 6s": {"electrons_per_atom": 1.7, "centre_eV": -8.64, "lower_mark_eV": -10.2, "upper_mark_eV": -1.4}, "Bi 6p": {"electrons_per_atom": 1.4, "centre_eV": -3.84, "lower_mark_eV": -5.7, "upper_mark_eV": -1.1}, "O 2p": {"electrons_per_atom": 5.0, "centre_eV": -3.04, "lower_mark_eV": -6.1, "upper_mark_eV": -0.8}}, "shares_within_0.3_eV_of_the_valence_band_top_percent": {"O 2p": 51, "Ag 4d": 29, "Bi 6s": 7, "Bi 6p": 3, "the rest": 9}, "shares_within_0.3_eV_of_the_conduction_band_bottom_percent": {"Bi 6p": 42, "O 2p": 16, "Ag 4d": 6, "Bi 6s": 5, "the rest": 31}, "shares_of_the_highest_filled_state_percent": {"O 2p": 57, "Ag 4d": 29, "Bi 6s": 7, "Bi 6p": 1, "the rest": 6}, "shares_of_the_lowest_empty_state_percent": {"Bi 6p": 44, "O 2p": 14, "Bi 6s": 5, "Ag 4d": 5, "the rest": 32}}, "ground_state": {"method": "r²SCAN+rVV10", "program": "our DFT code", "energy_above_hull_meV_per_atom": 26, "magnetic_order": "none"}, "notes_on_the_results": {"notes": ["The remaining notes are on the crystal's structure and ground state.", "Learned potentials relaxed some other structures of this formula and put them higher, and DFT didn't calculate them, so one may still be lower."]}, "run_times": {"this_property": ["Our DFT code, r²SCAN+rVV10 single point with density of states (8 atoms, 140 k-points, 1,440-point k-mesh for the density of states): 18 s on 16 vCPUs (AMD EPYC)."]}}